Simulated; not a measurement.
{"formula": "Ge2Br3Cl", "space_group": "C2/m", "property": "refractive index and optical absorption", "method": {"name": "r²SCAN+rVV10 by independent particles, moved to HSE06's gap, without excitons, local fields, phonons or spin–orbit coupling", "program": "dft", "known_error": "In our tests on 54 crystals with direct gaps over 1.2 eV, it missed the refractive index measured below the gap by 3% on average, while Abbe numbers were about a quarter too high, and absorption near the edge was often only half the measured."}, "notes": ["Local fields would lower the index and the absorption most for light polarised perpendicular to its chains.", "The onsets share the error of HSE06's gap. In our tests on 31 oxides and halides of Zn, Cd, Ga, In, Ge, Sn or Sb, HSE06's gap was nearly always narrower than the measured one, by 0.55 eV on average.", "Coordinates of k are in the reciprocal axes of the conventional cell.", "The remaining notes are on the crystal's structure and ground state.", "The gap of a halide in r²SCAN+rVV10 is typically 25 to 35% too narrow, by our tests."], "structure": {"cell": {"a": 17.485, "b": 3.942, "c": 12.639, "beta": 125.81}, "sites": [["Ge", "4i", 0.1114, 0, 0.3675], ["Ge", "4i", 0.3787, 0, 0.1041], ["Br", "4i", 0.0515, 0, 0.6811], ["Br", "4i", 0.1748, 0, 0.0725], ["Br", "4i", 0.3317, 0, 0.4565], ["Cl", "4i", 0.4651, 0, 0.8366]], "relaxed_in": "r²SCAN+rVV10", "starting_structure": "a calculated one from the Alexandria database"}, "values": {"refractive_index_at_long_wavelengths": 2.25, "electronic_permittivity": 5.08, "refractive_index_at_589_nm": 2.38, "refractive_index_at_589_nm_by_polarisation": {"at 9° from a": 2.24, "nearly perpendicular to the ab plane": 2.42, "along b": 2.47}, "birefringence_at_long_wavelengths": 0.187, "birefringence_at_589_nm": 0.231, "abbe_number": 14, "onset_of_direct_absorption_at_1_per_μm_eV": 3.34, "onset_above_band_gap_eV": 0.38, "onset_of_direct_absorption_at_10_per_μm_eV": 4.07, "direct_absorption_at_589_nm_per_μm": 0, "efficiency_of_an_ideal_solar_cell_0.5_μm_thick_by_direct_absorption_percent": 2.6}, "ground_state": {"method": "r²SCAN+rVV10", "program": "dft", "energy_above_hull_meV_per_atom": 26, "magnetic_order": "none"}, "notes_on_the_results": {"notes": ["Every transition is moved up by 0.55 eV, which makes the least direct gap 2.98 eV, as in HSE06. The band gap in HSE06 is 2.96 eV, and without phonons nothing is absorbed between the two.", "The transition across r²SCAN+rVV10's least direct gap, at the zone-boundary point k = (1, 0, 0), is weak: its Kane energy 2|p|²/m is 0.45 eV, as a mean over polarisations. The first transition at that point whose mean Kane energy is 1 eV or more lies 1.09 eV higher.", "Direct absorption that is under 1 per μm, but can still matter in a thick piece, begins at the least direct gap of 2.98 eV.", "Some polarisation reaches 1 per μm at 3.04 eV, and at 3.66 eV all of them do, a spread of 0.62 eV. The first polarisation lies at 11° from c and the last at 23° from a, 88° apart.", "Up to 10 eV, the mean ε₂, smoothed by 0.1 eV, has a peak of 11 at 5.7 eV.", "Sunlight (AM1.5G) offers 2.1 mA/cm² above the band gap of 2.96 eV, of which a film 500 nm thick on a mirror, with no reflection at its front, absorbs 1.1. With only the radiative loss of a perfect absorber with that gap, a film's efficiency would be 2.6%."]}, "run_times": {"this_property": ["HSE06 single point with band energies (12 atoms, 36 k-points, bands at 3 k-points): 20 s on 16 vCPUs (Intel Xeon).", "r²SCAN+rVV10 single point with independent-particle optics (12 atoms, 54 k-points, 119 bands, k·p interpolation between the k-points): 72 s on 4 vCPUs (Intel Xeon).", "r²SCAN+rVV10 single point with independent-particle optics (12 atoms, 54 k-points, 1 k-point for the optics, 23 empty bands): 58 s on 4 vCPUs (Intel Xeon).", "Together these used 14 vCPU-minutes."]}}